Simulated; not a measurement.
{"material": "amorphous SiO₂/largely crystalline HfO₂ with an oxide layer of 75% Y and 25% Ta", "family": "dipole layers between amorphous silica and largely crystalline hafnia", "design": {"dopant": "Y", "codopant": "Ta", "share": 25}, "added_cations_1e14_per_cm2": {"Ta": 1.81, "Y": 5.44}, "method": "Learned potentials made this structure. NEP89 quenched the two films, and PET-MAD relaxed them, and then, with every mass set to 25 u, melted the middle of the stack at 5000 K, held it at 3200 K for 4.5 ps, cooled it to 1400 K in 9 ps and then to 100 K, and relaxed it. r²SCAN at 500 eV (PAW, Γ point, dipole correction) then relaxed it for up to 12 steps, towards 0.12 eV/Å. Atoms tagged 0 stayed where the potentials put them, and those tagged 2 moved as one body. The undoped stacks' and crystalline oxides' values were calculated beforehand in the DFT code, with the same PAW files. A threshold shift is the vacuum step of a blank, which is the same stack with a layer of HfO₂, less this stack's.", "check_against_measurements": "This method missed its check: for six elements, differences between mean shifts were 0.32 V off, where 0.25 was allowed and predicting no change gives 0.44. That supports a large change's direction, and not its size. The other quantities are unchecked. Measured with Y alone, in other stacks: −0.14 V for 0.1 nm of its oxide, and −0.22 V for 0.7 nm (Zheng et al., IEEE Transactions on Electron Devices, 2022).", "limits": "There is no silicon channel, gate metal or fixed charge, and the layer was put at the interface by hand. The potentials have no explicit long-range electrostatics. PET-MAD's energies favour large dipoles more than r²SCAN's do, so it probably exaggerates differences between layers. The slab's free faces can set its gap. The melt's height is fixed by an assumed volume for each oxide, which the added thickness mostly repeats.", "note": "This is one small glass. Its step scatters from glass to glass by 0.6 to 1.2 V, depending on the layer, so only the mean of many is a prediction. A state's shares are as the DFT code divides it among the atoms, and another division would give other shares.", "zero_of_the_shifts": "The blank only adds HfO₂ to HfO₂, which should shift nothing, yet its vacuum step lies 0.26 ± 0.05 V from that of the stack with no layer, for an unknown cause. So the zero of these shifts is unsure by about that much, and those from the blank were mostly more negative than the measured ones. This layer's mean shift is negative from the blank and positive from the stack with no layer, so the calculation doesn't show which way it moves a threshold.", "threshold_shift_of_all_cells_V": {"mean": -0.205, "standard_error": 0.072, "cells": 128, "mean_from_the_stack_with_no_layer": 0.06}, "r2SCAN": {"vacuum_step_hafnia_less_silica_eV": -1.694, "slab_gap_eV": 3.958, "highest_filled_state_shares": {"O": 0.95, "Si": 0.02, "Hf": 0.01, "Y": 0.01, "Ta": 0.01}, "lowest_empty_state_shares": {"O": 0.39, "Si": 0.0, "Hf": 0.61, "Y": 0.0, "Ta": 0.0}, "threshold_shift_V": 0.054, "largest_force_left_eV_per_angstrom": 0.079, "dopants": {"Ta": {"effective_coordination_number": 5.21, "oxygen_bond_angstrom": 1.95, "share_of_its_oxygens_on_Si": 0.09, "share_of_its_oxygens_on_Hf": 0.55}, "Y": {"effective_coordination_number": 5.29, "oxygen_bond_angstrom": 2.252, "share_of_its_oxygens_on_Si": 0.25, "share_of_its_oxygens_on_Hf": 0.62}}, "Si_O_Si_bridges": 44, "oxygens_on_one_Si": 8, "O_O_bonds": 0}, "HSE06_on_that_structure": {"vacuum_step_hafnia_less_silica_eV": -1.828, "slab_gap_eV": 5.005}, "structure_from_the_learned_potentials": {"cell_angstrom": [10.5, 10.5, 29.0], "elements": "O O Si O Si O Si O O O O Si O Si O O Si O O O O O O Si O O O O Si O O O Si Si Si O O Si O O Si O Si O O Si Si O O Si O Si Si O Si Si O O O O O O O O O O O Si O O Si Si O O Hf Hf O O O Hf Hf O O O O Hf Hf O Hf O Hf Hf O O O O O O O Hf Hf O O O O O O O O O Hf Hf O O O Hf Hf O O Hf O Hf O O O O Hf O Hf Hf O Hf Hf O O O O O Hf O Hf O O O Y O Y O Y O Ta Y O Ta O O O O O Y O Y O O O O", "tags": "0000110011101101010100000011000010000101101100111010111101000110010010101112212211121221222121112122111121111221121212222122211122211222121212211111111111111111111111", "positions_angstrom": [[2.664, 7.051, 7.336], [5.564, 3.476, 7.808], [6.219, 0.589, 6.838], [2.446, 10.055, 8.748], [4.228, 4.396, 11.514], [0.294, 10.395, 9.933], [6.163, 3.412, 6.307], [1.375, 8.033, 5.303], [8.29, 9.73, 9.892], [6.592, 6.796, 9.89], [0.006, 7.355, 12.257], [8.824, 4.387, 7.125], [4.989, 5.849, 11.711], [5.179, 2.089, 13.205], [7.292, 1.156, 7.95], [0.352, 5.381, 10.59], [5.41, 6.345, 5.814], [4.007, 7.169, 9.657], [6.736, 7.254, 5.504], [9.692, 10.398, 12.326], [0.376, 8.959, 7.555], [8.032, 5.595, 7.805], [9.531, 3.603, 8.366], [0.558, 3.048, 8.388], [3.46, 4.846, 8.386], [6.916, 9.828, 6.103], [4.345, 3.42, 12.775], [6.019, 0.371, 10.255], [0.179, 8.973, 5.957], [4.008, 6.889, 5.12], [3.392, 2.081, 8.408], [5.607, 4.732, 5.49], [9.805, 6.918, 13.693], [7.649, 8.38, 6.295], [3.836, 6.4, 8.263], [9.908, 4.815, 5.985], [5.872, 1.86, 5.841], [9.431, 0.083, 10.761], [5.21, 6.528, 7.412], [1.069, 7.928, 9.891], [1.199, 4.129, 11.131], [7.77, 8.082, 7.906], [5.242, 7.123, 10.712], [9.117, 7.021, 9.889], [9.162, 8.438, 5.658], [3.307, 0.58, 7.785], [7.874, 6.828, 8.895], [10.137, 8.22, 14.715], [2.19, 2.405, 14.956], [0.934, 4.253, 5.879], [2.674, 4.744, 11.318], [4.21, 3.451, 8.671], [7.461, 0.623, 9.52], [4.612, 0.673, 12.453], [1.034, 9.302, 9.001], [5.686, 10.174, 11.703], [0.987, 2.714, 5.258], [4.717, 3.56, 10.211], [1.383, 4.032, 7.409], [1.86, 5.415, 5.246], [4.829, 0.07, 7.534], [1.115, 3.034, 9.91], [8.58, 1.497, 10.393], [2.594, 0.757, 6.33], [7.766, 3.491, 6.326], [6.709, 2.264, 12.843], [0.278, 0.039, 5.45], [2.464, 6.873, 5.716], [5.225, 8.551, 11.54], [0.528, 1.597, 7.639], [0.021, 6.946, 10.668], [1.073, 1.298, 6.109], [4.87, 3.411, 20.248], [2.552, 7.336, 16.025], [6.161, 3.444, 18.668], [2.45, 8.715, 23.46], [0.979, 8.718, 22.066], [4.763, 1.974, 18.04], [8.95, 8.726, 21.859], [2.452, 1.714, 23.459], [8.912, 8.496, 19.768], [10.16, 3.539, 20.12], [4.954, 10.487, 20.038], [1.304, 10.467, 23.88], [0.246, 10.186, 16.379], [2.451, 5.212, 23.457], [10.367, 3.465, 22.344], [4.779, 6.973, 20.287], [7.704, 5.217, 23.444], [3.749, 6.964, 23.829], [5.114, 6.966, 22.354], [3.423, 1.732, 19.698], [3.747, 10.465, 23.835], [7.282, 1.54, 18.572], [10.231, 8.596, 18.238], [2.363, 7.013, 19.674], [8.95, 1.716, 21.862], [8.157, 7.161, 16.369], [0.982, 5.214, 22.061], [5.111, 10.466, 22.356], [3.553, 5.254, 19.695], [2.446, 9.071, 17.926], [2.225, 1.635, 17.827], [5.016, 5.114, 18.288], [3.696, 8.72, 21.874], [5.302, 7.756, 15.692], [7.636, 6.92, 19.532], [7.525, 4.724, 17.777], [2.342, 3.378, 19.887], [6.226, 8.717, 22.06], [5.115, 3.465, 22.353], [0.946, 3.548, 18.294], [2.321, 5.016, 18.044], [6.228, 1.714, 22.067], [8.201, 6.846, 13.529], [10.369, 6.966, 22.342], [0.87, 0.023, 18.346], [9.001, 6.969, 23.812], [6.558, 10.464, 23.878], [7.703, 8.717, 23.445], [8.954, 5.218, 21.859], [3.531, 8.633, 19.767], [1.304, 3.466, 23.88], [8.999, 10.469, 23.822], [3.7, 1.713, 21.873], [9.836, 10.454, 20.096], [9.058, 8.97, 16.446], [10.401, 5.608, 14.436], [7.705, 1.715, 23.45], [10.366, 10.469, 22.347], [3.748, 3.461, 23.829], [5.967, 0.002, 18.256], [8.893, 1.888, 19.77], [6.228, 5.217, 22.059], [6.559, 3.469, 23.875], [1.306, 6.963, 23.875], [10.065, 6.918, 20.277], [8.998, 3.467, 23.815], [8.811, 5.251, 19.688], [3.7, 5.212, 21.873], [3.546, 1.451, 16.053], [0.982, 1.717, 22.065], [6.56, 6.968, 23.873], [7.655, 9.302, 18.197], [1.287, 6.909, 17.792], [7.876, 9.97, 15.25], [0.889, 9.985, 14.252], [8.984, 3.256, 14.658], [6.822, 8.306, 14.157], [2.907, 10.081, 15.25], [3.755, 8.681, 16.368], [6.346, 6.832, 17.747], [10.128, 5.287, 18.13], [0.443, 3.155, 14.44], [6.91, 9.97, 12.736], [7.628, 3.566, 20.073], [0.423, 3.731, 16.316], [4.936, 10.421, 16.587], [2.275, 0.025, 19.939], [8.272, 1.153, 13.688], [10.219, 1.762, 18.297], [8.997, 4.938, 16.074], [10.474, 1.356, 14.22], [4.866, 8.502, 18.171], [0.711, 3.531, 12.546], [4.959, 1.974, 14.812]]}, "structure_after_r2SCAN": {"cell_angstrom": [10.5, 10.5, 29.0], "elements": "O O Si O Si O Si O O O O Si O Si O O Si O O O O O O Si O O O O Si O O O Si Si Si O O Si O O Si O Si O O Si Si O O Si O Si Si O Si Si O O O O O O O O O O O Si O O Si Si O O Hf Hf O O O Hf Hf O O O O Hf Hf O Hf O Hf Hf O O O O O O O Hf Hf O O O O O O O O O Hf Hf O O O Hf Hf O O Hf O Hf O O O O Hf O Hf Hf O Hf Hf O O O O O Hf O Hf O O O Y O Y O Y O Ta Y O Ta O O O O O Y O Y O O O O", "tags": "0000110011101101010100000011000010000101101100111010111101000110010010101112212211121221222121112122111121111221121212222122211122211222121212211111111111111111111111", "positions_angstrom": [[2.664, 7.051, 7.336], [5.564, 3.476, 7.808], [6.219, 0.589, 6.838], [2.446, 10.055, 8.748], [4.235, 4.433, 11.486], [0.23, 10.368, 9.886], [6.163, 3.412, 6.307], [1.375, 8.033, 5.303], [8.188, 9.678, 9.783], [6.602, 6.81, 9.89], [0.128, 7.214, 12.155], [8.824, 4.387, 7.125], [5.01, 5.873, 11.702], [5.127, 2.113, 13.118], [7.292, 1.156, 7.95], [0.422, 5.372, 10.317], [5.41, 6.345, 5.814], [4.0, 7.175, 9.646], [6.736, 7.254, 5.504], [9.57, 10.011, 12.221], [0.376, 8.959, 7.555], [8.032, 5.595, 7.805], [9.531, 3.603, 8.366], [0.558, 3.048, 8.388], [3.46, 4.846, 8.386], [6.916, 9.828, 6.103], [4.309, 3.471, 12.753], [5.929, 0.385, 10.174], [0.179, 8.973, 5.957], [4.008, 6.889, 5.12], [3.392, 2.081, 8.408], [5.607, 4.732, 5.49], [9.749, 6.778, 13.48], [7.649, 8.38, 6.295], [3.836, 6.4, 8.263], [9.908, 4.815, 5.985], [5.872, 1.86, 5.841], [9.348, -0.085, 10.699], [5.21, 6.528, 7.412], [1.126, 7.94, 9.852], [1.247, 4.173, 10.991], [7.77, 8.082, 7.906], [5.238, 7.131, 10.683], [9.14, 7.047, 9.854], [9.162, 8.438, 5.658], [3.307, 0.58, 7.785], [7.879, 6.831, 8.885], [10.052, 8.024, 14.549], [2.126, 2.29, 14.672], [0.934, 4.253, 5.879], [2.697, 4.814, 11.241], [4.21, 3.451, 8.671], [7.403, 0.607, 9.509], [4.519, 0.712, 12.364], [1.039, 9.311, 8.979], [5.578, 10.204, 11.618], [0.987, 2.714, 5.258], [4.732, 3.57, 10.206], [1.383, 4.032, 7.409], [1.86, 5.415, 5.246], [4.829, 0.07, 7.534], [1.182, 2.991, 9.87], [8.519, 1.38, 10.492], [2.594, 0.757, 6.33], [7.766, 3.491, 6.326], [6.645, 2.255, 12.718], [0.278, 0.039, 5.45], [2.464, 6.873, 5.716], [5.152, 8.559, 11.502], [0.528, 1.597, 7.639], [0.076, 6.916, 10.549], [1.073, 1.298, 6.109], [4.711, 3.22, 19.859], [2.424, 7.184, 15.591], [5.997, 3.253, 18.289], [2.264, 8.533, 23.067], [0.794, 8.536, 21.674], [4.6, 1.764, 17.682], [8.765, 8.544, 21.466], [2.266, 1.531, 23.066], [8.75, 8.304, 19.394], [9.982, 3.366, 19.751], [4.796, 10.3, 19.658], [1.118, 10.284, 23.488], [0.065, 10.083, 16.041], [2.265, 5.029, 23.064], [10.182, 3.282, 21.951], [4.602, 6.796, 19.888], [7.519, 5.034, 23.051], [3.563, 6.781, 23.437], [4.928, 6.783, 21.961], [3.259, 1.547, 19.333], [3.562, 10.282, 23.442], [7.12, 1.356, 18.193], [10.105, 8.411, 17.887], [2.189, 6.845, 19.227], [8.765, 1.533, 21.469], [7.945, 7.0, 15.968], [0.797, 5.031, 21.668], [4.926, 10.283, 21.964], [3.385, 5.088, 19.297], [2.301, 8.921, 17.515], [2.072, 1.464, 17.492], [4.848, 4.923, 17.903], [3.511, 8.537, 21.481], [5.167, 7.609, 15.294], [7.464, 6.744, 19.131], [7.361, 4.556, 17.428], [2.184, 3.204, 19.538], [6.04, 8.534, 21.668], [4.929, 3.282, 21.961], [0.788, 3.376, 17.976], [2.163, 4.835, 17.661], [6.043, 1.531, 21.674], [8.179, 6.773, 13.139], [10.184, 6.783, 21.95], [0.707, -0.149, 17.979], [8.816, 6.786, 23.419], [6.372, 10.281, 23.486], [7.518, 8.534, 23.053], [8.768, 5.035, 21.466], [3.352, 8.457, 19.364], [1.118, 3.283, 23.488], [8.814, 10.286, 23.429], [3.514, 1.53, 21.48], [9.665, 10.279, 19.715], [8.91, 8.797, 16.146], [10.283, 5.466, 14.252], [7.52, 1.532, 23.057], [10.18, 10.286, 21.954], [3.563, 3.278, 23.437], [5.815, -0.187, 17.872], [8.721, 1.708, 19.383], [6.043, 5.034, 21.667], [6.373, 3.286, 23.482], [1.121, 6.78, 23.482], [9.882, 6.727, 19.899], [8.813, 3.285, 23.422], [8.624, 5.078, 19.303], [3.514, 5.029, 21.481], [3.43, 1.294, 15.766], [0.796, 1.534, 21.672], [6.374, 6.785, 23.481], [7.496, 9.121, 17.856], [1.138, 6.718, 17.315], [7.775, 9.85, 14.985], [0.746, 9.788, 13.926], [8.907, 3.046, 14.411], [6.748, 8.162, 13.84], [2.78, 9.947, 14.881], [3.62, 8.528, 15.968], [6.168, 6.646, 17.348], [9.966, 5.126, 17.768], [0.385, 3.008, 14.169], [6.831, 9.973, 12.583], [7.45, 3.383, 19.697], [0.306, 3.555, 16.024], [4.832, 10.242, 16.187], [2.112, -0.168, 19.575], [8.209, 1.06, 13.473], [10.061, 1.598, 17.936], [8.834, 4.745, 15.76], [10.472, 1.238, 13.744], [4.704, 8.33, 17.773], [0.678, 3.622, 12.377], [4.928, 1.991, 14.725]]}, "run_times": ["melt and quench of 2 cells with the learned potential PET-MAD, 64 runs (166 atoms): 3,038 to 5,411 s each on 4 vCPUs (AMD EPYC).", "r²SCAN relaxation, 128 runs (166 atoms): 117 to 782 s each on 16 vCPUs (AMD EPYC, Intel Xeon).", "HSE06 single point, 4 runs (166 atoms): 373 to 841 s each on 16 vCPUs (AMD EPYC, Intel Xeon)."]}